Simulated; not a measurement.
{"formula": "SrGa2O4", "space_group": "P2_1/c", "property": "relaxed structure and ground state", "method": {"name": "r²SCAN+D4", "program": "dft", "in_general": "The crystal is relaxed with density functional theory in a plane-wave PAW code, using r²SCAN+D4, with spin. That is r²SCAN, a meta-GGA functional, with the D4 correction for dispersion forces. DFT starts from a learned potential's guess (PET-MAD or PET-OMat) where that lies near the starting structure, and from the starting structure too where the guess goes far. A few collinear magnetic orders are tried wherever a moment survives, and the relaxation keeps the starting symmetry unless such an order lowers it. All this is at 0 K, for perfectly ordered crystals, without zero-point energy, spin–orbit coupling or a Hubbard U. D4 adds an attraction between pairs of atoms, whose strength goes by their elements, their numbers of neighbours and their estimated charges, and a term for triples. For many elements the pairs' strength can change abruptly with the number of neighbours, which put steps of up to 40 meV per atom in the energies of their measured crystals as we scaled the cells. Such steps turned up with Be, Na, Mg, K, Ca, Cr, Mn, Fe, Co, Ni, Rb, Sr, Tc, Ru, Pd, In, Sn, Cs, Ba, Eu, Re, Os, Tl and Pb, though seldom with some of them. Smaller ones, of up to about 7 meV per atom, also turned up with some of the other elements, most often Mo and W."}, "notes": ["The dispersion term of r²SCAN+D4 can change abruptly with an atom's number of neighbours. As we scaled measured crystals' cells, this put steps of up to 14 meV per atom in the energies of some with Sr. We didn't check this crystal or its elements' references for such a step. One could make its cell and energy wrong."], "values": {"volume_Å3_per_atom": 14.2, "density_g_per_cm3": 4.86, "formation_energy_eV_per_atom": -2.491, "band_gap_eV": 3.88, "least_direct_gap_eV": 3.88, "magnetic_order": "none"}, "structure": {"cell": {"a": 8.342, "b": 8.959, "c": 10.665, "beta": 93.97}, "sites": [["Sr", "4e", 0.0055, 0.2107, 0.369], ["Sr", "4e", 0.4635, 0.7366, 0.1516], ["Ga", "4e", 0.1776, 0.055, 0.1401], ["Ga", "4e", 0.2209, 0.5645, 0.3699], ["Ga", "4e", 0.294, 0.1083, 0.6208], ["Ga", "4e", 0.3038, 0.5948, 0.8903], ["O", "4e", 0.0219, 0.0129, 0.8202], ["O", "4e", 0.151, 0.2434, 0.0764], ["O", "4e", 0.2159, 0.5642, 0.0419], ["O", "4e", 0.2253, 0.7497, 0.2923], ["O", "4e", 0.2608, 0.5864, 0.5396], ["O", "4e", 0.2826, 0.0797, 0.2985], ["O", "4e", 0.3537, 0.0576, 0.7856], ["O", "4e", 0.4903, 0.1619, 0.5663]], "relaxed_in": "r²SCAN+D4", "starting_structure": "a calculated one from the Materials Project", "before_relaxation": {"space_group": "P2_1/c", "cell": {"a": 8.396, "b": 9.012, "c": 10.71, "beta": 94}, "sites": [["Sr", "4e", 0.0044, 0.2119, 0.3685], ["Sr", "4e", 0.4641, 0.7375, 0.1508], ["Ga", "4e", 0.1777, 0.056, 0.1397], ["Ga", "4e", 0.2207, 0.5647, 0.3697], ["Ga", "4e", 0.2938, 0.1075, 0.6202], ["Ga", "4e", 0.3044, 0.5945, 0.8899], ["O", "4e", 0.0214, 0.0114, 0.8202], ["O", "4e", 0.1514, 0.244, 0.0754], ["O", "4e", 0.2165, 0.5652, 0.0418], ["O", "4e", 0.2265, 0.7496, 0.2922], ["O", "4e", 0.2607, 0.5858, 0.5396], ["O", "4e", 0.2828, 0.0796, 0.2981], ["O", "4e", 0.3519, 0.0588, 0.7857], ["O", "4e", 0.49, 0.1609, 0.5663]]}}, "notes_on_the_results": {"notes": ["Relaxed SrGa₂O₄: space group P2_1/c, 56 atoms in the primitive cell, 14.20 Å³ per atom, 4.86 g/cm³", "Neighbours: Sr1 has 7 O at 2.48 to 3.08 Å [2 more O at 3.44 to 3.48 Å]. Sr2 has 8 O (6 at 2.46 to 2.77 and 2 at 3.14 to 3.16 Å) [1 more O at 3.69 Å]. Ga1, Ga2, Ga3 and Ga4 have 4 O at 1.83 to 1.86 Å [GaO₄ tetrahedron, angles 100 to 124°]. O1, O5, O7 and O8 have 2 Ga at 1.83 to 1.85 Å (117 to 132° apart) and 2 Sr (1 at 2.46 to 2.55 and 1 at 2.84 to 3.16 Å). O2 has 2 Ga at 1.83 Å (121° apart) and 1 Sr at 2.48 Å. O3, O4 and O6 have 2 Ga at 1.84 to 1.86 Å (112 to 116° apart) and 2 Sr at 2.51 to 2.77 Å. The shortest Ga–Ga distance is 3.06 Å, Sr–Ga 3.23 Å and Sr–Sr 3.91 Å.", "Formation energy: −2.491 eV per atom, from fcc Sr (space group Fm-3m, ferromagnetic in r²SCAN+D4, unlike the real metal; the moments lower it by about 8 meV per atom), α-Ga (space group Cmce) and O₂ molecules.", "Magnetism: no moments survive from a start with parallel spins.", "Band gap (r²SCAN+D4): 3.88 eV, direct, at Γ."]}, "run_times": {"this_calculation": ["The learned potential PET-MAD, first guess at the structure, which DFT may not use (56 atoms): 24 s on 4 vCPUs (Intel Xeon).", "r²SCAN+D4 single point, 2 runs (56 atoms): 15 s (12 k-points, spin-polarised) and 29 s (54 k-points) on 16 vCPUs (AMD EPYC).", "r²SCAN+D4 relaxation (56 atoms, 12 k-points, 5 steps): 23 s on 16 vCPUs (AMD EPYC).", "r²SCAN+D4 single point with band energies, 2 runs (56 atoms, 12 k-points): 25 s (bands at 5 k-points) and 43 s (bands at 59 k-points) on 16 vCPUs (AMD EPYC).", "Together these used 38 vCPU-minutes."]}}